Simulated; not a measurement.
{"material": "an amorphous solid of 55.0% N, 45.0% Si by atoms, at 2.8 g/cm³", "nominal_atomic_percent": {"N": 55.0, "Si": 45.0}, "how_its_cells_were_made": "Learned potentials (NEPs) cooled 6 melts of about 100 atoms (starting temperature 4800 to 5100 K) at 8.4 to 34 K/ps, at the stated density. Of several coolings of each, the amorphous one of lowest energy was annealed by the learned potential PET-MAD. The amorphous ones were 4 from NEP89 and 1 from the NEP fitted to PBEsol. VASP, in r²SCAN+rVV10 without spin, then relaxed each glass's atoms at 0 K. Springs hindered gas molecules from forming while it was hot. The density is an input. So fast a quench leaves far more dangling bonds than a real film has, and the composition may really crystallise or unmix.", "remarks": ["Some of these results are doubtful; see the notes after them."], "cell": "Number 2 of 5. One cell's values scatter about the glass's.", "atoms_in_the_cell": {"N": 56, "Si": 46}, "structure": {"method": "A learned potential's quench, last relaxed in r²SCAN+rVV10 by our DFT code.", "cubic_cell_side_angstrom": 10.718, "positions_angstrom": {"N": [[9.28, 1.89, 6.05], [4.41, 1.2, 5.49], [6.27, 6.4, 3.39], [8.81, 5.92, 10.19], [5.2, 9.38, 4.72], [10.46, 4.35, 4.75], [4.95, 7.99, 8.0], [10.22, 7.57, 8.67], [6.94, 1.05, 4.54], [3.26, 0.65, 0.68], [0.62, 0.26, 7.32], [8.82, 1.36, 0.8], [6.62, 6.81, 0.97], [3.88, 7.46, 2.15], [2.16, 5.23, 5.57], [9.5, 4.84, 7.38], [10.36, 9.8, 10.64], [6.42, 0.94, 10.23], [5.28, 10.05, 2.32], [0.89, 7.7, 0.63], [4.61, 4.64, 1.79], [3.37, 3.91, 7.33], [0.93, 2.95, 7.04], [0.72, 1.56, 2.18], [4.71, 9.85, 10.06], [2.74, 6.63, 7.95], [0.28, 1.91, 9.64], [2.92, 1.39, 8.65], [10.09, 6.79, 5.47], [7.35, 3.72, 0.04], [6.0, 10.4, 7.58], [10.13, 3.71, 0.87], [3.39, 2.29, 2.96], [8.64, 5.34, 2.32], [0.91, 8.89, 5.32], [5.55, 3.61, 4.23], [8.9, 8.26, 2.24], [2.2, 3.3, 0.58], [9.18, 9.42, 6.78], [1.76, 0.57, 4.64], [1.39, 6.81, 3.28], [5.81, 1.94, 1.69], [4.53, 3.74, 9.83], [2.85, 5.93, 0.17], [6.28, 5.86, 9.05], [2.2, 9.14, 9.21], [8.9, 2.75, 3.25], [5.19, 5.84, 6.2], [3.19, 9.62, 6.71], [8.73, 0.6, 8.66], [7.39, 8.42, 9.26], [9.54, 0.2, 3.77], [7.85, 4.97, 5.04], [0.74, 9.48, 2.66], [0.71, 4.94, 9.43], [7.75, 7.04, 7.02]], "Si": [[8.66, 9.35, 3.64], [9.59, 0.38, 7.15], [6.04, 6.69, 7.52], [6.22, 4.18, 9.45], [2.23, 3.51, 6.06], [8.71, 4.67, 0.67], [6.38, 10.24, 3.73], [9.86, 2.29, 1.85], [2.38, 1.87, 1.57], [9.69, 0.69, 10.14], [1.69, 8.51, 3.77], [10.45, 8.78, 1.43], [3.59, 4.35, 0.42], [8.77, 5.89, 6.2], [5.79, 9.21, 8.86], [0.6, 8.58, 9.79], [2.13, 5.87, 9.35], [9.92, 8.51, 5.42], [8.63, 1.5, 4.44], [3.24, 8.36, 7.97], [4.94, 3.11, 2.64], [3.18, 10.62, 9.81], [8.64, 8.27, 7.98], [1.24, 1.64, 8.19], [3.0, 1.81, 4.6], [8.96, 4.4, 3.77], [10.15, 3.46, 6.37], [6.27, 2.77, 7.56], [5.1, 0.34, 0.78], [5.22, 6.31, 1.98], [4.16, 8.94, 3.22], [6.94, 0.88, 8.55], [4.09, 2.75, 8.42], [4.76, 10.28, 6.17], [1.65, 10.24, 6.09], [7.27, 6.84, 10.09], [9.96, 5.78, 8.86], [0.67, 3.45, 10.46], [0.74, 5.84, 4.73], [3.47, 5.51, 6.7], [5.84, 2.21, 5.29], [2.22, 6.93, 1.56], [7.16, 2.05, 0.59], [0.53, 0.31, 3.38], [7.73, 6.82, 2.31], [6.14, 5.24, 4.72]]}}, "density": {"method": "It's an input.", "g_per_cm3": 2.8}, "pressure": {"method": "The static pressure at that density, in r²SCAN+rVV10 by our DFT code.", "known_error": "It was within 1.5 GPa of VASP's in 19 films. It depends on the quench, and isn't a prediction of a deposited film's stress.", "caution": "Some of these results are doubtful; see the notes after them.", "gpa": -13.0, "notes_on_the_results": {"caution": ["At this density the quenched network is strongly stretched, so the values below aren't those of a film that is free of stress."]}}, "thermal_conductivity": {"method": "Calculated by the harmonic theory of Allen and Feldman, in r²SCAN+rVV10 without spin, by our plane-wave PAW DFT code. That relaxed the cell's atoms again at its volume, to 0.003 eV/Å, and found its force constants by perturbation theory, at 500 eV and the k-point (¼, ¼, ¼). They were interpolated to 4×4×4 wavevectors, with the long-ranged forces of the Born charges. A mode's diffusivity sums its couplings to the others by the heat flux, and we gave that sum's delta function a Gaussian's standard deviation of 1.7 meV, which is four spacings of the lower half of the modes. The modes have Bose–Einstein statistics, and the structure is frozen at every temperature. Anharmonicity, the long free paths of sound waves, any electrons' heat and a film's interfaces are left out.", "known_error": "It failed its check, and can read far too low. For 17 films of silicon nitride, silicon and carbon at room temperature, it gave a median 0.7 of the measured value, and 0.4 to 1.0 for eight in ten. It told them apart no better than one constant does. Hydrogenated silicon came out at a third of the measured value, and a bulk diamond-like carbon at under a tenth. Three carbon films read 0.8 to 1.5 at room temperature, and 0.4 to 0.9 at 100 K.", "cautions": ["Some of these results are doubtful; see the notes after them."], "at_300_k_w_per_m_k": 1.48, "along_x_y_and_z_at_300_k_w_per_m_k": [1.52, 1.43, 1.49], "by_temperature_w_per_m_k": {"100 K": 0.557, "150 K": 0.895, "200 K": 1.15, "250 K": 1.34, "300 K": 1.48, "400 K": 1.66, "500 K": 1.76, "600 K": 1.83}, "notes_on_the_results": {"cautions": ["In this cell, halving or doubling the Gaussian changes the value at 300 K by 13%.", "In this cell, halving or doubling the Gaussian changes the value at 100 K by 29%."]}}, "dielectric_response": {"method": "Perturbation theory in r²SCAN+rVV10 by our DFT code, on a shifted 2×2×2 mesh, with the ions' part from the harmonic modes at Γ. One soft mode can dominate that part in a cell.", "known_error": "These weren't checked against measurements, and defect levels in a quenched cell's gap can inflate them. In 16 cells the electronic constant was a median 7% above that of a method in VASP, and the static one 11%.", "electronic_dielectric_constant": 4.55, "static_dielectric_constant": 8.87, "mean_born_charges_e": {"N": -2.56, "Si": 3.12}}, "notes_on_the_results": {"remarks": ["1 of the 6 melts ended with crystallites or stacked layers, and is left out."]}, "run_times": ["r²SCAN+rVV10 relaxation, perturbation theory with a field and Allen–Feldman sums in our DFT code (102 atoms): 648 s on 16 vCPUs (AMD EPYC)."]}